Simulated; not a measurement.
{"formula": "Ag2HgSnS4", "space_group": "I-42m", "property": "band gap under pressure", "method": {"name": "r²SCAN+rVV10, from cells of slightly less and more volume with the shape and atoms relaxed, at 0 K", "program": "dft", "known_error": "In our tests of r²SCAN on nine mostly stiff crystals without moments, the gap's dE/d ln V was on average 1.0 eV from the measured one and its dE/dP 7 meV per GPa, though a soft crystal's error per GPa can be many times that."}, "notes": ["The remaining notes are on the crystal's structure and ground state.", "The ground state's two gaps alone don't show whether spin–orbit coupling has inverted the bands.", "r²SCAN+rVV10 puts Cu's and Ag's filled d levels too high, so such a compound's gap is typically 0.6 to 1.1 eV too narrow, and can close."], "caution": "Some of these results are doubtful; see the notes after them.", "values": {"gap_slope_with_pressure_meV_per_GPa": 17.3, "gap_slope_with_log_volume_eV": -1.05, "least_direct_gap_slope_with_log_volume_eV": -1.05, "hydrostatic_bulk_modulus_GPa": 60.8}, "structure": {"cell": {"a": 5.721, "c": 11.885}, "sites": [["Ag", "4d", 0, 0.5, 0.25], ["Hg", "2a", 0, 0, 0], ["Sn", "2b", 0, 0, 0.5], ["S", "8i", 0.2385, 0.2385, 0.3772]], "relaxed_in": "r²SCAN+rVV10", "starting_structure": "a calculated one from the Alexandria database"}, "ground_state": {"method": "r²SCAN+rVV10", "program": "dft", "energy_above_hull_meV_per_atom": 21, "band_gap_eV": 0.27, "band_gap_with_spin_orbit_eV": 0.24, "magnetic_order": "none"}, "notes_on_the_results": {"notes": ["With 1% less and more volume (steps of 0.01 in ln V), and the shape and atoms relaxed, the pressure changes by +0.62 and −0.59 GPa, which is a bulk modulus of 60.8 GPa. Each 1% of volume changes a by 0.36% and c by 0.28%.", "The r²SCAN+rVV10 gap changes by +11 meV when squeezed and by −10 meV when stretched, so dE/d ln V is −1.05 eV and dE/dP is 17.3 meV per GPa.", "The gap stays direct, so the least direct gap has nearly the same slope.", "Spin–orbit coupling may invert the bands, and these values, which leave it out, could then be far off."]}, "run_times": {"this_property": ["r²SCAN+rVV10 relaxation in a fixed cell, 5 runs (8 atoms, 200 k-points): from 7 s (1 step) to 53 s (3 steps) on 16 vCPUs, summing to 97 s.", "r²SCAN+rVV10 single point with band energies, 3 runs (8 atoms, 147 k-points, bands at 70 k-points): 16 to 17 s each on 4 vCPUs (AMD EPYC), summing to 49 s.", "Together these used 29 vCPU-minutes."]}}